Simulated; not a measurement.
{"title": "The resistivity that dilute Si adds to NiAl", "method": "Plane-wave PAW DFT in our DFT code, at 570 eV with a Fermi–Dirac smearing of 0.1 eV. In a small cell of 64 sites, r²SCAN relaxed each defect from one or more shaken starts with no symmetry, and the lowest end was searched for lower electronic and magnetic states in each functional but LAK, which is run without spin, and only where r²SCAN finds no moment. A moment that gains under 0.01 eV is dropped. That form, and up to two within 0.2 eV of it, were then relaxed with their symmetry held in a large cell of 216 sites at the crystal's own lattice, which chose between them. The resistivity is that of a lone defect in the infinite metal, to all orders in the large cell's self-consistent potential (on 4×4×4 k-points), and is averaged over its equivalent sites and orientations. One at.% is one defect for each 100 of the crystal's atoms. PBEsol, RPBE and LAK take the same structure, scaled to their own volume of the crystal. It's the cold, dilute limit, with no phonons, clusters or Kondo effect, and with no spin–orbit coupling unless that is named.", "our tests": "In our r²SCAN tests on about ten symmetric defects in six good metals, a denser mesh or a smearing of 0.04 eV changed the resistivity by at most 2%, and a cell of half the size by at most 4% (or 5% for one very weak scatterer). On 28 impurities' places, about twice as many fresh starts of the same kinds found nothing lower by more than about 0.01 eV, but other kinds of start often did. The functionals' spread is no bound on the error. Where H, B, C, N, O, F, P, S, Cl or Ar stands for a host atom, it was also searched from farther off that site. That found a lower form or pair at about one site in five, as their records say. Other guests had that search only in a few roomy hosts. About 600 of the searched sites also had a wider search in VASP, which led to a still lower form or pair at about 4% of them, so some of the rest probably have one too.", "lab check": "This method passed its lab check on elemental metals. The main method differed from the measured residual resistivities of 67 solutes and vacancies, in 12 elemental metals, by 30% on average, where our limit for passing is 35%. The 6 vacancies were off by a factor of 1.6 on average (5 too high), and the 12 solutes in cobalt by a factor of 1.6 on average (11 too low). The worst was a magnetic solute, too low by a factor of 4.9 in r²SCAN, but within a quarter in three other functionals. The main method differed from 6 less certain values, among them Ru's only two, by a factor of 2.3 on average. We found no measurement for Rh, Ir or a compound.", "host": {"formula": "NiAl", "structure": "CsCl type", "space group": "Pm-3m (221)", "a, b and c in r²SCAN, Å": [2.864, 2.864, 2.864]}, "defects": [{"defect": "Si on the Ni site", "the added resistivity in the dilute limit, in µΩ·cm per at.%, as a mean over directions": {"r²SCAN": 4.52, "PBEsol": 4.39, "RPBE": 4.41, "LAK": 4.66}, "the methods' range, as % of their mean": 6, "that resistivity from the small cell, in r²SCAN": {"relaxed": 4.22, "with the host's atoms left on their sites": 5.7}, "the relaxed defect, in r²SCAN": {"nearest atoms' distances from it, Å (and those of their sites in the perfect crystal)": ["8 Al at 2.57 (2.48)", "6 Ni at 2.82 (2.86)"], "largest move of a host atom, Å": 0.09, "swelling of the crystal at a fixed number of sites, Å³, from the stress": 4.6, "Bader charge, e": -1.77, "host atoms' median Bader charges, e": {"Ni": -1.94, "Al": 1.94}}, "search": {"starts": 1}, "doubts": ["Some of these results are doubtful; see the notes after them."], "notes_on_the_results": {"doubts": ["In r²SCAN it lies 0.2 eV above two separate defects, Si on the Al site and Al on the Ni site, so it's probably only metastable against parting into those."]}}, {"defect": "Si on the Al site", "the added resistivity in the dilute limit, in µΩ·cm per at.%, as a mean over directions": {"r²SCAN": 0.77, "PBEsol": 0.74, "RPBE": 0.758, "LAK": 0.8}, "the methods' range, as % of their mean": 8, "that resistivity from the small cell, in r²SCAN": {"relaxed": 0.691, "with the host's atoms left on their sites": 0.7}, "the relaxed defect, in r²SCAN": {"nearest atoms' distances from it, Å (and those of their sites in the perfect crystal)": ["8 Ni at 2.40 (2.48)", "6 Al at 2.89 (2.86)"], "largest move of a host atom, Å": 0.08, "swelling of the crystal at a fixed number of sites, Å³, from the stress": -2.2, "Bader charge, e": 0.17, "host atoms' median Bader charges, e": {"Ni": -1.93, "Al": 1.94}}, "search": {"starts": 1}}], "where it sits": {"about": "Each place's energy over the lowest one's, in eV, with any host atom that it replaces returned to the crystal. Vibrations are left out, and this doesn't say how much dissolves. The energies depend on the host's chemical potentials, and are given at the two outer bounds, where one of its own point defects costs nothing. A compound that forms a second phase first can stop an eV or more short of either. A functional is left out if those defects lack it, or if in it they would form by themselves. A place that is lowest at both bounds is lowest at any composition, and otherwise these don't settle it.", "at the bound that is rich in Ni": {"on the Ni site": {"r²SCAN": 2.96, "PBEsol": 2.84, "RPBE": 2.58}, "on the Al site": {"r²SCAN": 0.0, "PBEsol": 0.0, "RPBE": 0.0}}, "at the bound that is rich in Al": {"on the Ni site": {"r²SCAN": 0.9, "PBEsol": 0.85, "RPBE": 0.76}, "on the Al site": {"r²SCAN": 0.0, "PBEsol": 0.0, "RPBE": 0.0}}, "halfway between those": {"on the Ni site": {"r²SCAN": 1.93, "PBEsol": 1.85, "RPBE": 1.67}, "on the Al site": {"r²SCAN": 0.0, "PBEsol": 0.0, "RPBE": 0.0}}}, "series": ["The resistivity of Si in place of an atom in conductors for wiring", "The resistivity of foreign atoms on the Ni site of NiAl", "The resistivity of foreign atoms on the Al site of NiAl"], "structures, in r²SCAN": {"crystal": {"primitive vectors, Å": [[2.864, 0.0, 0.0], [0.0, 2.864, 0.0], [0.0, 0.0, 2.864]], "atoms, Å": ["Ni 0 0 0", "Al 1.432 1.432 1.432"], "supercell, in primitive vectors": [[3, 3, 3], [-3, 3, -3], [-3, -3, 3]]}, "Si on the Ni site": {"place in the crystal, Å": [0.0, 0.0, 0.0], "nearest atoms, from there": ["Si 0 0 0", "Al 1.485 -1.485 -1.485", "Al -1.485 1.485 1.485", "Al 1.485 1.485 1.485", "Al 1.485 1.485 -1.485", "Al 1.485 -1.485 1.485", "Al -1.485 -1.485 -1.485", "Al -1.485 -1.485 1.485", "Al -1.485 1.485 -1.485", "Ni 2.82 0 0", "Ni -2.82 0 0", "Ni 0 0 2.82", "Ni 0 0 -2.82", "Ni 0 2.82 0", "Ni 0 -2.82 0", "Ni 0 2.865 -2.865", "Ni 0 -2.865 2.865", "Ni 0 -2.865 -2.865", "Ni 2.865 2.865 0", "Ni 2.865 -2.865 0", "Ni 2.865 0 2.865", "Ni 2.865 0 -2.865", "Ni -2.865 0 2.865", "Ni -2.865 2.865 0", "Ni 0 2.865 2.865", "Ni -2.865 -2.865 0", "Ni -2.865 0 -2.865"]}, "Si on the Al site": {"place in the crystal, Å": [1.432, 1.432, 1.432], "nearest atoms, from there": ["Si 0 0 0", "Ni 1.386 -1.386 -1.386", "Ni 1.386 1.386 -1.386", "Ni 1.386 -1.386 1.386", "Ni -1.386 -1.386 -1.386", "Ni -1.386 -1.386 1.386", "Ni -1.386 1.386 -1.386", "Ni -1.386 1.386 1.386", "Ni 1.386 1.386 1.386", "Al 2.891 0 0", "Al -2.891 0 0", "Al 0 0 2.891", "Al 0 0 -2.891", "Al 0 2.891 0", "Al 0 -2.891 0", "Al 0 2.857 -2.857", "Al 0 -2.857 2.857", "Al 0 -2.857 -2.857", "Al 2.857 2.857 0", "Al 2.857 -2.857 0", "Al 2.857 0 2.857", "Al 2.857 0 -2.857", "Al -2.857 0 2.857", "Al -2.857 2.857 0", "Al 0 2.857 2.857", "Al -2.857 -2.857 0", "Al -2.857 0 -2.857"]}}, "run_times": ["r²SCAN relaxation of the perfect crystal in our DFT code (2 atoms): 6 s on 8 vCPUs (AMD EPYC).", "r²SCAN relaxations from several starts, without symmetry, in our DFT code, 2 runs (64 atoms): 420 to 473 s each on 16 vCPUs (AMD EPYC).", "r²SCAN search for lower electronic states in our DFT code, 2 runs (64 atoms): 335 to 415 s each on 16 vCPUs (AMD EPYC, Intel Xeon).", "PBEsol stresses of the perfect crystal, for its volume, in our DFT code (2 atoms): 8 s on 8 vCPUs (AMD EPYC).", "PBEsol search for lower electronic states in our DFT code, 2 runs (64 atoms): 96 to 102 s each on 16 vCPUs (AMD EPYC).", "RPBE stresses of the perfect crystal, for its volume, in our DFT code (2 atoms): 9 s on 8 vCPUs (AMD EPYC).", "RPBE search for lower electronic states in our DFT code, 2 runs (64 atoms): 98 to 140 s each on 16 vCPUs (AMD EPYC, Intel Xeon).", "r²SCAN relaxation in our DFT code, 2 runs (216 atoms): 70 to 90 s each on 16 vCPUs (AMD EPYC).", "r²SCAN residual resistivity in our DFT code, 6 runs (64 to 216 atoms): 39 to 299 s each on 16 vCPUs (AMD EPYC).", "PBEsol residual resistivity in our DFT code, 2 runs (216 atoms): 200 to 231 s each on 16 vCPUs (AMD EPYC).", "RPBE residual resistivity in our DFT code, 2 runs (216 atoms): 212 to 228 s each on 16 vCPUs (AMD EPYC).", "LAK stresses of the perfect crystal, for its volume, in our DFT code (2 atoms): 10 s on 8 vCPUs (AMD EPYC).", "LAK residual resistivity in our DFT code, 2 runs (216 atoms): 346 to 376 s each on 16 vCPUs (AMD EPYC).", "r²SCAN single point on the perfect supercell in our DFT code, 2 runs (64 to 216 atoms): 8 to 26 s each on 16 vCPUs (AMD EPYC).", "PBEsol single point on the perfect supercell in our DFT code (216 atoms): 20 s on 16 vCPUs (AMD EPYC).", "RPBE single point on the perfect supercell in our DFT code (216 atoms): 25 s on 16 vCPUs (AMD EPYC).", "r²SCAN stresses of the perfect crystal, for its volume, in our DFT code (2 atoms): 9 s on 8 vCPUs (AMD EPYC)."]}